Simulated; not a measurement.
{"formula": "HgIn2Te4", "space_group": "I-4", "property": "relaxed structure and ground state", "method": {"name": "r²SCAN+D4", "program": "dft", "in_general": "The crystal is relaxed with density functional theory in a plane-wave PAW code, using r²SCAN+D4, with spin. That is r²SCAN, a meta-GGA functional, with the D4 correction for dispersion forces. DFT starts from a learned potential's guess (PET-MAD or PET-OMat) where that lies near the starting structure, and from the starting structure too where the guess goes far. A few collinear magnetic orders are tried wherever a moment survives, and the relaxation keeps the starting symmetry unless such an order lowers it. All this is at 0 K, for perfectly ordered crystals, without zero-point energy, spin–orbit coupling or a Hubbard U. D4 adds an attraction between pairs of atoms, whose strength goes by their elements, their numbers of neighbours and their estimated charges, and a term for triples. For many elements the pairs' strength can change abruptly with the number of neighbours, which put steps of up to 40 meV per atom in the energies of their measured crystals as we scaled the cells. Such steps turned up with Be, Na, Mg, K, Ca, Cr, Mn, Fe, Co, Ni, Rb, Sr, Tc, Ru, Pd, In, Sn, Cs, Ba, Eu, Re, Os, Tl and Pb, though seldom with some of them. Smaller ones, of up to about 7 meV per atom, also turned up with some of the other elements, most often Mo and W.", "caveats": ["Spin–orbit coupling, which is left out, may narrow this gap. In our tests on 257 tellurides, pooled over methods from PBE and r²SCAN to hybrids and G₀W₀, it took 0.2 eV off the gap in the median, and up to 0.6.", "Two orderings of Hg and In have been reported. This is the one in I-4, and the one in I-42m is calculated apart."]}, "notes": ["The dispersion term of r²SCAN+D4 can change abruptly with an atom's number of neighbours. As we scaled measured crystals' cells, this put steps of up to 8 meV per atom in the energies of some with In. We didn't check this crystal or its elements' references for such a step. One could make its cell and energy wrong."], "values": {"volume_Å3_per_atom": 35.56, "density_g_per_cm3": 6.28, "formation_energy_eV_per_atom": -0.395, "band_gap_eV": 0.99, "least_direct_gap_eV": 0.99, "magnetic_order": "none"}, "structure": {"cell": {"a": 6.311, "c": 12.497}, "sites": [["Hg", "2a", 0, 0, 0], ["In", "2b", 0, 0, 0.5], ["In", "2c", 0, 0.5, 0.25], ["Te", "8g", 0.2237, 0.2712, 0.6377]], "relaxed_in": "r²SCAN+D4", "starting_structure": "a measured one from the Crystallography Open Database", "before_relaxation": {"space_group": "I-4", "cell": {"a": 6.186, "c": 12.37}, "sites": [["Hg", "2a", 0, 0, 0], ["In", "2b", 0, 0, 0.5], ["In", "2c", 0, 0.5, 0.25], ["Te", "8g", 0.23, 0.27, 0.635]]}}, "measured": ["Measured at an unlisted temperature: a = 6.186 Å and c = 12.370 Å (Hahn et al., Zeitschrift für anorganische und allgemeine Chemie 279, 241, 1955; COD 1537380). The relaxed volume is 5.2% larger. In the measured cell, the relaxed fractional coordinates put every atom within 0.06 Å of its measured place."], "notes_on_the_results": {"notes": ["Relaxed HgIn₂Te₄: space group I-4, 7 atoms in the primitive cell, 35.56 Å³ per atom, 6.28 g/cm³", "Neighbours: Hg has 4 Te at 2.84 Å [HgTe₄ tetrahedron]. In1 has 4 Te at 2.81 Å [InTe₄ tetrahedron, angles 104 to 112°]. In2 has 4 Te at 2.82 Å [InTe₄ tetrahedron, angles 104 to 120°]. Te has 2 In at 2.81 and 2.82 Å and 1 Hg at 2.84 Å.", "Formation energy: −0.395 eV per atom, from solid Hg (space group R-3m), fcc In (space group Fm-3m, not its usual form) and trigonal Te (space group P3_121).", "Magnetism: no moments survive from a start with parallel spins.", "Band gap (r²SCAN+D4): 0.99 eV, direct, at Γ. Spin–orbit coupling, which is left out, may narrow this gap. In our tests on 257 tellurides, pooled over methods from PBE and r²SCAN to hybrids and G₀W₀, it took 0.2 eV off the gap in the median, and up to 0.6."]}, "run_times": {"this_calculation": ["r²SCAN+D4 single point, 2 runs (7 atoms): 13 s (6×6×6 k-mesh) and 14 s (36 k-points, spin-polarised) on 4 vCPUs (AMD EPYC).", "r²SCAN+D4 relaxation (7 atoms, 75 k-points, 6 steps): 19 s on 4 vCPUs (AMD EPYC).", "r²SCAN+D4 relaxation (7 atoms, 144 k-points, 2 steps): 11 s on 16 vCPUs (AMD EPYC).", "r²SCAN+D4 single point with band energies, 2 runs (7 atoms, 5×5×5 k-mesh): 12 s (bands at 3 k-points) and 50 s (bands at 80 k-points) on 4 vCPUs (AMD EPYC).", "Together these used 10 vCPU-minutes."]}}